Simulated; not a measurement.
{"formula": "La2MgSnO6", "space_group": "P2_1/c", "property": "band gap under pressure", "method": {"name": "r²SCAN, from cells of slightly less and more volume with the shape and atoms relaxed, at 0 K", "program": "dft", "known_error": "In our tests of r²SCAN on nine mostly stiff crystals without moments, the gap's dE/d ln V was on average 1.0 eV from the measured one and its dE/dP 7 meV per GPa, though a soft crystal's error per GPa can be many times that."}, "notes": ["The slopes leave out spin–orbit coupling, which can change them.", "The remaining notes are on the crystal's structure and ground state.", "The gap in r²SCAN is typically 20 to 30% too narrow, by our tests."], "caution": "The crystal's structure or ground state is in some doubt; see the notes after the results.", "values": {"gap_slope_with_pressure_meV_per_GPa": 55.8, "gap_slope_with_log_volume_eV": -8.21, "least_direct_gap_slope_with_log_volume_eV": -8.7, "hydrostatic_bulk_modulus_GPa": 147}, "structure": {"cell": {"a": 5.64, "b": 5.732, "c": 9.804, "beta": 124.98}, "sites": [["La", "4e", 0.2389, 0.0412, 0.7496], ["Mg", "2a", 0, 0, 0], ["Sn", "2d", 0.5, 0, 0.5], ["O", "4e", 0.1613, 0.2066, 0.4519], ["O", "4e", 0.245, 0.7097, 0.4507], ["O", "4e", 0.3426, 0.0268, 0.2516]], "relaxed_in": "r²SCAN", "starting_structure": "a calculated one from the Materials Project"}, "ground_state": {"method": "r²SCAN", "program": "dft", "energy_above_hull_meV_per_atom": 0, "band_gap_eV": 4.81, "band_gap_with_spin_orbit_eV": 4.81, "magnetic_order": "none"}, "notes_on_the_results": {"notes": ["With 2% less and more volume (steps of 0.02 in ln V), and the shape and atoms relaxed, the pressure changes by +3.07 and −2.81 GPa, which is a bulk modulus of 147 GPa. Each 1% of volume changes a by 0.25%, b by 0.40% and c by 0.32%, and the angles too.", "The r²SCAN gap changes by +165 meV when squeezed and by −164 meV when stretched, so dE/d ln V is −8.21 eV and dE/dP is 55.8 meV per GPa.", "The least direct gap changes by +175 meV when squeezed and by −173 meV when stretched, so its dE/d ln V is −8.70 eV and its dE/dP is 59.2 meV per GPa.", "The remaining notes are on the crystal's structure and ground state.", "Learned potentials relaxed some other structures of this formula and put them higher, and DFT didn't calculate them, so one may still be lower."]}, "run_times": {"this_property": ["r²SCAN relaxation in a fixed cell, 7 runs (20 atoms, 150 k-points): from 15 s (2 steps) to 30 s (4 steps) on 16 vCPUs (AMD EPYC), summing to 2.5 min.", "r²SCAN single point with band energies, 3 runs (20 atoms, 36 k-points, bands at 59 k-points): 9 to 13 s each on 16 vCPUs (AMD EPYC), summing to 33 s.", "Together these used 50 vCPU-minutes."]}}